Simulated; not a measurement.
{"formula": "CdZn3Te4", "space_group": "P-43m", "property": "relaxed structure and formation energy", "method": {"name": "r²SCAN+rVV10", "program": "dft", "known_error": "On compounds with a large volume per atom in our tests, it missed measured formation enthalpies by 0.06 eV per atom and volumes by 1.7% on average. Its competing phases and elements may have used one too. Put on one zero, their energies agreed within 0.13 meV per atom in nine of ten, but about one magnetic run in fifty ended in another state."}, "notes": ["A learned potential took the relaxation's first steps, and DFT finished it. No distortion of lower symmetry was looked for, except any that an order of spins or orbitals brings, so the crystal may be unstable against one.", "The values with spin–orbit coupling rest on a further run, with no atom moved. All the others leave it out.", "The hull is built from a list of measured and predicted phases of these elements, in the same method. Most of those were relaxed by a learned potential and then loosely by DFT, which in a few left the potential's cell as it was.", "The formation energy is relative to hcp Cd, hcp Zn and trigonal Te.", "Our list of phases has no other structure of this formula, so none was compared.", "The gap in r²SCAN+rVV10 is typically 20 to 30% too narrow, by our tests.", "With spin–orbit coupling a gap in r²SCAN+rVV10 is usually too narrow, so it needn't be nearer the real one than the gap without."], "values": {"formation_energy_eV_per_atom": -0.518, "energy_above_hull_meV_per_atom": 11, "cohesive_energy_eV_per_atom": 2.57, "band_gap_eV": 1.57, "gap_is_direct": true, "least_direct_gap_eV": 1.57, "density_g_per_cm3": 5.73, "volume_Å3_per_atom": 29.67, "magnetic_order": "none", "formation_energy_with_spin_orbit_eV_per_atom": -0.51, "band_gap_with_spin_orbit_eV": 1.3, "least_direct_gap_with_spin_orbit_eV": 1.3, "dimensions_of_bonding": 3, "is_polar": false, "nearest_neighbours_Å": {"Zn–Te": 2.65, "Cd–Te": 2.79}, "neighbours": {"Cd": "4 Te at 2.79 Å [CdTe₄ tetrahedron]", "Zn": "4 Te at 2.65 Å [ZnTe₄ tetrahedron, angles 105 to 112°]", "Te": "3 Zn at 2.65 Å and 1 Cd at 2.79 Å"}, "lowest_mixture_of_other_formulas": [{"formula": "ZnTe", "space_group": "F-43m", "share_of_atoms": 0.75, "formation_energy_eV_per_atom": -0.534, "structure_is_from": "the Materials Project"}, {"formula": "CdTe", "space_group": "F-43m", "share_of_atoms": 0.25, "formation_energy_eV_per_atom": -0.517, "structure_is_from": "the Materials Project"}], "energy_above_that_mixture_meV_per_atom": 11}, "structure": {"cell": {"a": 6.192}, "sites": [["Cd", "1a", 0, 0, 0], ["Zn", "3c", 0, 0.5, 0.5], ["Te", "4e", 0.2598, 0.2598, 0.2598]], "relaxed_in": "r²SCAN+rVV10", "before_relaxation": {"source": "an ordered model of a disordered alloy, made by putting other elements into a structure from the Materials Project or the Crystallography Open Database and relaxing it with the learned potential PET-OMat", "space_group": "P-43m", "cell": {"a": 6.293}, "sites": [["Cd", "1a", 0, 0, 0], ["Zn", "3c", 0, 0.5, 0.5], ["Te", "4e", 0.2596, 0.2596, 0.2596]]}}, "notes_on_the_results": {"notes": ["Through its 4 Te, Cd shares corners with 12 Zn. Through its 4 Te, Zn shares corners with 4 Cd and 8 Zn (Zn–Te–Zn 112°).", "The relaxed crystal is itself among the listed phases, one built by analogy.", "No moments survive from a start with parallel spins.", "The band gap is direct, at Γ."]}, "run_times": {"relaxation_and_ground_state": ["The learned potential PET-MAD, first guess at the structure, which DFT may not use (8 atoms): 14 s on 4 vCPUs (AMD EPYC).", "r²SCAN+rVV10 single point, 3 runs (8 atoms): from 6 s (32 k-points) to 9 s (54 k-points, spin-polarised) on 4 vCPUs (AMD EPYC), summing to 23 s.", "r²SCAN+rVV10 relaxation (8 atoms, 54 k-points, 5 steps): 12 s on 4 vCPUs (AMD EPYC).", "r²SCAN+rVV10 single point with band energies, 2 runs (8 atoms, 54 k-points): 10 s (bands at 8 k-points) and 11 s (bands at 19 k-points) on 4 vCPUs (AMD EPYC).", "r²SCAN+rVV10+SOC single point with band energies (8 atoms, 32 k-points, bands at 8 k-points): 17 s on 4 vCPUs (AMD EPYC).", "r²SCAN+rVV10+SOC single point with band energies (8 atoms, 32 k-points, with a search for the band edges over many further k-points): 6 s on 16 vCPUs (AMD EPYC).", "Together these used 7.4 vCPU-minutes."]}}